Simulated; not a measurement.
{"formula": "Mg2CdZn2Se5", "space_group": "Imm2", "property": "relaxed structure and formation energy", "method": {"name": "r²SCAN+rVV10", "program": "dft", "known_error": "On compounds with a large volume per atom in our tests, it missed measured formation enthalpies by 0.06 eV per atom and volumes by 1.7% on average. Its competing phases and elements may have used one too. Put on one zero, their energies agreed within 0.13 meV per atom in nine of ten, but about one magnetic run in fifty ended in another state."}, "notes": ["A learned potential took the relaxation's first steps, and DFT finished it. No distortion of lower symmetry was looked for, except any that an order of spins or orbitals brings, so the crystal may be unstable against one.", "The hull is built from a list of measured and predicted phases of these elements, in the same method. Most of those were relaxed by a learned potential and then loosely by DFT, which in a few left the potential's cell as it was.", "A label such as Se1 counts that element's sites, in the structure's order.", "Our list of phases has no other structure of this formula, so none was compared.", "The gap in r²SCAN+rVV10 is typically 20 to 30% too narrow, by our tests."], "values": {"formation_energy_eV_per_atom": -1.044, "energy_above_hull_meV_per_atom": 21, "cohesive_energy_eV_per_atom": 3.23, "band_gap_eV": 1.95, "gap_is_direct": false, "least_direct_gap_eV": 1.96, "density_g_per_cm3": 4.57, "volume_Å3_per_atom": 24.97, "magnetic_order": "none", "dimensions_of_bonding": 3, "is_polar": true, "nearest_neighbours_Å": {"Zn–Se": 2.44, "Mg–Se": 2.55, "Cd–Se": 2.63}, "neighbours": {"Mg": "4 Se (2 at 2.55, 1 at 2.56 and 1 at 2.57 Å) [MgSe₄ tetrahedron]", "Cd": "4 Se at 2.63 Å [CdSe₄ tetrahedron, angles 103 to 112°]", "Zn": "4 Se (1 at 2.44, 1 at 2.45 and 2 at 2.47 Å) [ZnSe₄ tetrahedron]", "Se1": "2 Zn at 2.44 Å and 2 Cd at 2.63 Å", "Se2": "2 Zn at 2.47 Å, 1 Mg at 2.56 Å and 1 Cd at 2.63 Å", "Se3": "1 Zn at 2.45 Å and 3 Mg (2 at 2.55 and 1 at 2.57 Å)"}, "lowest_mixture_of_other_formulas": [{"formula": "MgSe", "space_group": "Fm-3m", "share_of_atoms": 0.4, "formation_energy_eV_per_atom": -1.473, "structure_is_from": "the Materials Project"}, {"formula": "ZnSe", "space_group": "F-43m", "share_of_atoms": 0.4, "formation_energy_eV_per_atom": -0.828, "structure_is_from": "the Materials Project"}, {"formula": "CdSe", "space_group": "P6_3mc", "share_of_atoms": 0.2, "formation_energy_eV_per_atom": -0.726, "structure_is_from": "the Materials Project"}], "energy_above_that_mixture_meV_per_atom": 21}, "structure": {"cell": {"a": 4.116, "b": 20.595, "c": 5.891}, "sites": [["Mg", "4d", 0, 0.2003, 0], ["Cd", "2a", 0, 0, 0.0048], ["Zn", "4d", 0, 0.4004, 0.0013], ["Se", "2b", 0, 0.5, 0.2265], ["Se", "4d", 0, 0.1029, 0.2705], ["Se", "4d", 0, 0.3035, 0.2442]], "relaxed_in": "r²SCAN+rVV10", "before_relaxation": {"source": "a calculated one, made by putting other elements into a structure from the Materials Project or the Crystallography Open Database and relaxing it with the learned potential PET-OMat", "space_group": "Imm2", "cell": {"a": 4.195, "b": 20.93, "c": 5.953}, "sites": [["Mg", "4d", 0, 0.2001, 0], ["Cd", "2a", 0, 0, 0.0073], ["Zn", "4d", 0, 0.4, 0.0038], ["Se", "2b", 0, 0.5, 0.2293], ["Se", "4d", 0, 0.1032, 0.2719], ["Se", "4d", 0, 0.303, 0.2462]]}}, "notes_on_the_results": {"notes": ["Through its 4 Se, Mg shares corners with 6 Mg (Mg–Se–Mg 108°), 1 Cd and 5 Zn. Through its 4 Se, Cd shares corners with 2 Mg, 2 Cd (Cd–Se–Cd 103°) and 8 Zn. Through its 4 Se, Zn shares corners with 5 Mg, 4 Cd and 3 Zn (Zn–Se–Zn 113 to 114°).", "The formation energy is relative to hcp Mg, hcp Cd, hcp Zn and trigonal Se.", "No moments survive from a start with parallel spins.", "The band gap is indirect, from the zone-boundary point k = (0, 1, 0) to Γ. The least direct gap lies at Γ. Here k is in the reciprocal axes of the conventional cell."]}, "run_times": {"relaxation_and_ground_state": ["The learned potential PET-MAD, first guess at the structure, which DFT may not use (10 atoms): 10 s on 4 vCPUs (AMD EPYC).", "r²SCAN+rVV10 single point, 2 runs (10 atoms): 18 s (160 k-points) and 20 s (40 k-points, spin-polarised) on 4 vCPUs.", "r²SCAN+rVV10 relaxation (10 atoms, 40 k-points, 5 steps): 34 s on 4 vCPUs (Intel Xeon Platinum 8375C).", "r²SCAN+rVV10 single point with band energies, 2 runs (10 atoms, 40 k-points): 7 s (bands at 8 k-points) and 17 s (bands at 60 k-points) on 4 vCPUs (AMD EPYC 9R45).", "Together these used 7.1 vCPU-minutes."]}}